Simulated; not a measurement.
{"formula": "Cs2TaBr5Cl", "space_group": "I4mm", "property": "refractive index and optical absorption", "method": {"name": "r²SCAN+rVV10 by independent particles, moved to HSE06's gap, without excitons, local fields, phonons or spin–orbit coupling", "program": "dft", "known_error": "We have no test on magnets, and in our tests on 54 other crystals with direct gaps over 1.2 eV, it missed the refractive index measured below the gap by 3% on average."}, "notes": ["Spin–orbit coupling, which is left out, may change the gap and this spectrum.", "The onsets share the error of HSE06's gap. In our one test on a magnet of a 4d or 5d metal HSE06's gap was about 2 eV wider than the measured one, and in 44 magnetic insulators of 3d metals it missed by 0.7 eV on average.", "The remaining notes are on the crystal's structure and ground state.", "Without a U, the gap in r²SCAN+rVV10 of a compound with moments on an open d shell can be several times too narrow.", "The magnetic orders were compared without spin–orbit coupling, which is strong on Ta, and can change which is lowest.", "r²SCAN+rVV10 can choose the wrong magnetic order, or give one to a crystal that really has none."], "caution": "Some of these results are doubtful; see the notes after them.", "structure": {"cell": {"a": 7.675, "c": 10.23}, "sites": [["Cs", "4b", 0, 0.5, 0], ["Ta", "2a", 0, 0, 0.2481], ["Br", "2a", 0, 0, 0.4966], ["Br", "8c", 0.2392, 0.2392, 0.25], ["Cl", "2a", 0, 0, 0.0167]], "relaxed_in": "r²SCAN+rVV10", "starting_structure": "a calculated one from the Alexandria database"}, "values": {"refractive_index_at_long_wavelengths": 1.91, "electronic_permittivity": 3.65, "refractive_index_at_589_nm": 1.97, "birefringence_at_long_wavelengths": 0.014, "birefringence_at_589_nm": 0.005, "abbe_number": null, "onset_of_direct_absorption_at_1_per_μm_eV": 1.59, "onset_above_band_gap_eV": 0.25, "onset_of_direct_absorption_at_10_per_μm_eV": 2.67, "direct_absorption_at_589_nm_per_μm": 0.14, "efficiency_of_an_ideal_solar_cell_0.5_μm_thick_by_direct_absorption_percent": 5.2}, "ground_state": {"method": "r²SCAN+rVV10", "program": "dft", "energy_above_hull_meV_per_atom": 0, "magnetic_order": "antiferromagnetic"}, "notes_on_the_results": {"notes": ["Every transition is moved up by 0.91 eV, which makes the least direct gap 1.34 eV, as in HSE06. That is also its band gap.", "The transition across r²SCAN+rVV10's least direct gap is forbidden or nearly so: its Kane energy 2|p|²/m is under 0.01 eV. No transition at that point up to 3.0 eV higher has a mean Kane energy of 1 eV.", "Some polarisation reaches 1 per μm at 1.57 eV, and each has done so by 2.63 eV. But they don't all reach it at once until 3.92 eV. By axis, it is first reached at 1.60 eV across c and 1.58 eV along c.", "Up to 8 eV, the mean ε₂, smoothed by 0.1 eV, has peaks of 0.64 at 2.7 eV, 2.9 at 4.6 eV and 2.8 at 7.2 eV.", "Light of 589 nm lies above the direct gap, so the index there is the real part of a complex one, which we haven't tested and which can change fast with the wavelength. The mean index rises by 0.1227 from 656 to 486 nm, for an Abbe number of 7.9, which doesn't count, since the crystal absorbs at or near those wavelengths.", "Sunlight (AM1.5G) offers 35.0 mA/cm² above the band gap of 1.34 eV, of which a film 500 nm thick on a mirror, with no reflection at its front, absorbs 5.7. With only the radiative loss of a perfect absorber with that gap, a film's efficiency would be 5.2%. That is as uncertain as the absorption near the edge.", "The shift exceeds the gap that it corrects, so the strength of the absorption near the edge is uncertain. Where that absorption is strong, the index is uncertain too, even at long wavelengths. In a magnet one shift for all transitions is crude, and those within an ion's own shell, which colour many such crystals, are missing.", "The order of its spins splits polarisations that the given structure makes alike, so the spread of the onsets is unsure, and the birefringence may owe something to that order."]}, "run_times": {"this_property": ["HSE06 single point with band energies (18 atoms, 16 k-points, bands at 3 k-points, spin-polarised): 48 s on 32 vCPUs (AMD EPYC).", "r²SCAN+rVV10 single point with independent-particle optics (18 atoms, 64 k-points, 187 bands, k·p interpolation between the k-points, spin-polarised): 84 s on 16 vCPUs (AMD EPYC).", "r²SCAN+rVV10 single point with independent-particle optics (18 atoms, 64 k-points, 1 k-point for the optics, 34 empty bands, spin-polarised): 79 s on 16 vCPUs (Intel Xeon).", "Together these used 69 vCPU-minutes."]}}